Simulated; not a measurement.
{"formula": "LaY3Co8", "space_group": "R3m", "property": "electric field gradients and quadrupole couplings", "method": {"name": "r²SCAN", "program": "dft", "known_error": "In our tests on 74 crystals, none a known magnet or with a U, 83 quadrupole couplings lay typically 10% from the measured ones, but small ones can be far off, and in four salts with nearly degenerate d orbitals Fe's Mössbauer splittings were mostly 1.6 to 3 times too large."}, "notes": ["The gradients are for atoms at rest. Vzz is the tensor's principal value of largest size. A coupling is the size of eQVzz/h, for the isotope's tabulated quadrupole moment Q (Stone, IAEA, INDC(NDS)-0833, 2021). A site's number counts its element's sites in the structure's order.", "The gradients are those of the magnetic state, whose order, uneven filling of the orbitals or slight distortion can give a site a gradient or an asymmetry that the structure's symmetry forbids. Where it makes a site's atoms differ, the largest is given. An NQR line leaves out the hyperfine field of that order, which would split it.", "The remaining notes are on the crystal's structure and ground state.", "r²SCAN puts the magnetic metals Cr, Fe and Co too low in energy beside many of their compounds, so one that has been made can seem unstable, most of all where that element is among its competing phases.", "r²SCAN can give a metal moments that are too large, or that the real one lacks, and can choose the wrong order."], "caution": "Some of these results are doubtful; see the notes after them.", "structure": {"cell": {"a": 5.18, "c": 24.415}, "sites": [["La", "3a", 0, 0, 0], ["Y", "3a", 0, 0, 0.1276], ["Y", "3a", 0, 0, 0.5037], ["Y", "3a", 0, 0, 0.6306], ["Co", "3a", 0, 0, 0.3156], ["Co", "3a", 0, 0, 0.8157], ["Co", "9b", 0.1635, 0.8365, 0.4017], ["Co", "9b", 0.1707, 0.8293, 0.896]], "relaxed_in": "r²SCAN", "starting_structure": "a calculated one from the Alexandria database"}, "values": {"sites": {"La": {"Vzz_1e21_V_per_m2": 0.77, "asymmetry": 0.0, "isotope": "139La", "quadrupole_coupling_size_MHz": 3.83, "highest_NQR_line_MHz": 0.822}, "Y1": {"Vzz_1e21_V_per_m2": 3.8, "asymmetry": 0.0}, "Y2": {"Vzz_1e21_V_per_m2": 2.16, "asymmetry": 0.0}, "Y3": {"Vzz_1e21_V_per_m2": -2.41, "asymmetry": 0.0}, "Co1": {"Vzz_1e21_V_per_m2": -3.4, "asymmetry": 0.0, "Vzz_axis": "along c", "isotope": "59Co", "quadrupole_coupling_size_MHz": 34.5, "highest_NQR_line_MHz": 7.39}, "Co2": {"Vzz_1e21_V_per_m2": 2.34, "asymmetry": 0.0, "Vzz_axis": "along c", "isotope": "59Co", "quadrupole_coupling_size_MHz": 23.8, "highest_NQR_line_MHz": 5.09}, "Co3": {"Vzz_1e21_V_per_m2": -2.68, "asymmetry": 0.35, "Vzz_axis": "at 44° to its shortest bond (to Co)", "isotope": "59Co", "quadrupole_coupling_size_MHz": 27.3, "highest_NQR_line_MHz": 5.77}, "Co4": {"Vzz_1e21_V_per_m2": -2.63, "asymmetry": 0.26, "Vzz_axis": "at 42° to its shortest bond (to Co)", "isotope": "59Co", "quadrupole_coupling_size_MHz": 26.7, "highest_NQR_line_MHz": 5.68}}}, "ground_state": {"method": "r²SCAN", "program": "dft", "energy_above_hull_meV_per_atom": 97, "magnetic_order": "ferromagnetic"}, "notes_on_the_results": {"notes": ["By Löwdin's projections, Co1's d orbitals hold 7.82 electrons, and dxy + dx²−y² − (dxz + dyz)/2 − dz² is +0.09, with z along the axis of Vzz; Co3's d orbitals hold 7.83 electrons, and dxy + dx²−y² − (dxz + dyz)/2 − dz² is +0.12, with z along the axis of Vzz; Co4's d orbitals hold 7.82 electrons, and dxy + dx²−y² − (dxz + dyz)/2 − dz² is +0.11, with z along the axis of Vzz. These counts move charge from anions to cations, so they compare only between sites with like neighbours, and to about 0.03 electron. A positive imbalance makes Vzz more positive, but uneven p orbitals, which aren't counted, often outweigh it.", "At La, Y1, Y2 and Y3, a coarser mesh of k-points may change the gradient by up to a quarter, or by 0.04 × 10²¹ V/m² where it is small."]}, "run_times": {"this_property": ["r²SCAN single point with electric field gradients, 2 runs (12 atoms, spin-polarised): 48 s (500 k-points) and 1.7 min (1,323 k-points) on 16 vCPUs (AMD EPYC).", "r²SCAN single point (12 atoms, 500 k-points, spin-polarised): 64 s on 16 vCPUs (AMD EPYC).", "Together these used 58 vCPU-minutes."]}}